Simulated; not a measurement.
{"formula": "Ti2VGaC", "space_group": "P4/mmm", "property": "optical response and colour of a metal", "method": {"name": "r²SCAN", "program": "dft", "known_error": "In our tests on 21 metals, its reflectance near 633 nm missed the measured one by 4 percentage points in the median, but by 19 to 28 in copper, TiN and AuAl₂, and in an earlier test by 38 in VN."}, "notes": ["The spectrum is that of independent particles, without local fields or spin–orbit coupling. The free electrons' damping isn't calculated, but taken as 0.1 eV. The transitions between bands are smeared by 0.1 eV, and their lifetimes, which would smooth peaks and dips, are left out.", "A reflectance is a flat surface's at normal incidence, and the colour is that of its mirror reflection in daylight. They and ε are means over polarisations. The film is free-standing and has that mean ε, and the sunlight is AM1.5G. The sphere is far smaller than the wavelength, and a value for a range is a mean over photon energy. The dip is the lowest clear local minimum from 390 to 750 nm, and its place is only rough.", "These are the figures of the magnetic order that is given, and can change much with that order. The plasma energy and colour can be far off if the moments are false.", "The remaining notes are on the crystal's structure and ground state.", "r²SCAN can give a metal moments that are too large, or that the real one lacks, and can choose the wrong order."], "caution": "Some of these results are doubtful; see the notes after them.", "values": {"unscreened_plasma_energy_of_free_electrons_eV": null, "polarisation_of_plasmon_and_onset": "none, as they are those of the mean ε", "lowest_plasmon_eV": null, "interband_onset_eV": null, "reflectance_percent": {"450 nm": 55, "550 nm": 49, "633 nm": 48, "650 nm": 49}, "permittivity_at_633_nm": {"ε1": 8.8, "ε2": 18}, "dip_in_reflectance": {"wavelength_nm": 600, "reflectance_percent": 47}, "interband_ε2": {"0.5 eV": 46, "0.75 eV": 28, "1 eV": 25, "1.25 eV": 28, "1.5 eV": 22, "2 eV": 18, "3 eV": 17, "5 eV": 11}, "colour_CIELAB": {"L*": 76, "a*": -1, "b*": -5, "C*": 5}, "sunlight_absorbed_by_an_opaque_piece_percent": 48, "daylight_through_a_10_nm_film_percent": 21, "width_of_hyperbolic_range_eV": 0.0, "absorption_of_a_small_sphere_in_water_um2_per_um3": {"400 to 700 nm": 11, "700 to 1350 nm": 4.0}, "mean_interband_ε2_from_800_to_2500_nm": 28}, "structure": {"cell": {"a": 4.165, "c": 3.963}, "sites": [["Ti", "2e", 0, 0.5, 0.5], ["V", "1a", 0, 0, 0], ["Ga", "1c", 0.5, 0.5, 0], ["C", "1b", 0, 0, 0.5]], "relaxed_in": "r²SCAN", "starting_structure": "a calculated one from the Alexandria database"}, "ground_state": {"method": "r²SCAN", "program": "dft", "energy_above_hull_meV_per_atom": 70, "magnetic_order": "antiferromagnetic"}, "notes_on_the_results": {"notes": ["In this method it is a semimetal, whose few free carriers depend on how the Fermi level is smeared. Their plasma energy comes out about 1.3 eV (1.2 across c and 1.4 along c), which is too rough to count as a value, and the plasmon gets none either.", "Up to 8 eV, the mean ε₂ of the transitions between bands has local peaks of 26 at 2.5 eV and 16 at 5.6 eV. It is already over 1 at 0.3 eV, the lowest energy that is looked at, so no onset is given.", "The absorption of a small sphere of it in water has no strong, clear peak between 0.5 and 5 eV, but rises to 38 μm² per μm³ by 5 eV. The sphere's plasmon needs ε₁ near −3.5 and a small ε₂.", "From 3.18 eV to 3.64 eV, ε₁ is negative for one polarisation and positive for another, and that is the widest of several such stretches. But to count as hyperbolic it has to be larger in size than ε₂ in both, and no such range is 0.05 eV wide. Within that stretch it comes nearest at 3.48 eV, where ε is 1.2 + 13i across c and −3.1 + 13i along c."]}, "run_times": {"this_property": ["r²SCAN single point with independent-particle optics (10 atoms, 648 k-points, 324-point k-mesh for the optics, 129 bands, k·p interpolation between the k-points, spin-polarised): 2.9 min on 4 vCPUs (Intel Xeon)."]}}